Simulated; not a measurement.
{"formula": "CuAlP2Se6", "space_group": "R3", "property": "one free layer's structure and bands, and the energy to peel it off the crystal", "method": {"name": "r²SCAN+rVV10", "program": "dft", "known_error": "In our tests its exfoliation energies lay within the wide scatter of measurements for three crystals and 35% under the one measurement for a fourth, the gaps of 11 monolayers were on average a fifth narrower than tunnelling spectra give on a substrate (which itself narrows them), and the ionisation energies of three dichalcogenides were within 0.15 eV of the usual values on a substrate, so that with the narrow gaps their affinities came out 0.4 to 0.6 eV too large, while wide-gap BN's ionisation energy was 1.5 eV too small."}, "notes": ["A layer's two faces differ, and the crystal's layers all point one way, so the free layer's energy includes that of the field across it, which the crystal lacks.", "The layer is polar, so its ionisation energies and affinities are for its lower face and then its upper one, by the heights in its structure.", "The layer's values leave out spin–orbit coupling.", "The shortest contact between the crystal's layers is Se–Se.", "The layer was relaxed with about 14 Å of vacuum between its images, keeping its symmetry, and wasn't tested for distortions or unstable vibrations. Its cell is converged to about 0.3% by its stress, with any steps made between relaxations in fixed cells.", "The space group and the ground state are the bulk crystal's, as are the sizes of the errors in the later notes, though their warnings about the method hold for the layer too.", "The remaining notes are on the crystal's structure and ground state.", "r²SCAN+rVV10 puts Cu's and Ag's filled d levels too high, so such a compound's gap is typically 0.6 to 1.1 eV too narrow, and can close."], "caution": "Some of these results are doubtful; see the notes after them.", "structure": {"free_layer": {"layer_group_in_its_standard_setting": "p3", "cell": {"a": 6.299, "b": 6.299, "gamma": 120.0}, "columns": ["element", "x", "y", "height_Å"], "atoms": [["Cu", 0.3333, 0.6667, -1.155], ["Al", 0.6667, 0.3333, 0.17], ["P", 0.0, 0.0, -1.057], ["P", 0.0, 0.0, 1.149], ["Se", 0.3565, 0.3165, -1.685], ["Se", 0.6835, 0.04, -1.685], ["Se", 0.96, 0.6435, -1.685], ["Se", 0.3452, 0.0165, 1.685], ["Se", 0.6713, 0.6548, 1.685], ["Se", 0.9835, 0.3287, 1.685]], "relaxed_in": "r²SCAN+rVV10"}, "bulk_crystal": {"cell": {"a": 6.299, "c": 20.07}, "sites": [["Cu", "3a", 0, 0, 0], ["Al", "3a", 0, 0, 0.4033], ["P", "3a", 0, 0, 0.6747], ["P", "3a", 0, 0, 0.7848], ["Se", "9b", 0.0105, 0.3477, 0.1454], ["Se", "9b", 0.0252, 0.6497, 0.9774]], "relaxed_in": "r²SCAN+rVV10", "starting_structure": "a calculated one from the Materials Project"}}, "values": {"exfoliation_energy_meV_per_Å2": 18.0, "exfoliation_energy_meV_per_atom": 62, "layer_band_gap_eV": 1.78, "layer_gap_is_direct": null, "layer_least_direct_gap_eV": 1.81, "layer_least_direct_gap_at": "Γ", "layer_ionisation_energy_eV": [5.54, 6.05], "layer_electron_affinity_eV": [3.76, 4.27], "layer_step_in_vacuum_level_eV": 0.51, "layer_magnetic_order": "none", "layer_thickness_between_outermost_nuclei_Å": 3.37, "layer_strain_when_freed_percent": 0.0, "layer_spacing_in_the_crystal_Å": 6.69, "shortest_contact_between_layers_Å": 3.83}, "ground_state": {"method": "r²SCAN+rVV10", "program": "dft", "energy_above_hull_meV_per_atom": 0, "magnetic_order": "none"}, "notes_on_the_results": {"notes": ["The layer's gap comes out indirect, with its valence top at K and its conduction bottom at Γ, but by under 0.1 eV, too little for the method to settle.", "The layer's gap in HSE06 isn't given, since that is set up only for a layer with a gap of its own whose two faces' vacuum levels differ by under 0.5 eV.", "The remaining notes are on the crystal's structure and ground state.", "The crystal's relaxation moved far from the starting structure."]}, "run_times": {"this_property": ["r²SCAN+rVV10 single point, 9 runs (10 atoms): from 10 s to 23 s (both of those: 4×4×4 k-mesh) on 4 vCPUs (AMD EPYC), summing to 2.1 min.", "r²SCAN+rVV10 relaxation in a fixed cell, 2 runs (10 atoms, 16 k-points, cell with vacuum, 6 steps): 21 to 22 s each on 4 vCPUs (AMD EPYC).", "r²SCAN+rVV10 single point with band energies, 2 runs (10 atoms, 16 k-points, cell with vacuum): 26 s (bands at 17 k-points) and 29 s (bands at 20 k-points) on 4 vCPUs (AMD EPYC).", "Together these used 15 vCPU-minutes."]}}